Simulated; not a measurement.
{"formula": "GdIrH3", "space_group": "Cmcm", "property": "relaxed structure and formation energy", "method": {"name": "r²SCAN", "program": "dft", "known_error": "On compounds other than oxides and halides in our tests, it missed measured formation enthalpies by 0.06 eV per atom and volumes by 1.6% on average. Its competing phases and elements may have used any of our builds. Put on one zero, their energies agreed within 0.13 meV per atom in nine of ten, but about one magnetic run in fifty ended in another state."}, "notes": ["A learned potential took the relaxation's first steps, and DFT finished it. No distortion of lower symmetry was looked for, except any that an order of spins or orbitals brings, so the crystal may be unstable against one.", "The values with spin–orbit coupling rest on a further run, with no atom moved and the spins started along c. All the others leave it out.", "The hull is built from a list of measured and predicted phases of these elements, in the same method. Most of those were relaxed by a learned potential and then loosely by DFT, which in a few left the potential's cell as it was.", "In our tests the cohesive energies of 22 transition metals missed by 0.4 eV per atom on average, and a compound carries its elements' errors in proportion.", "The states at the Fermi level are averaged over about 0.1 eV.", "The formation energy leaves out zero-point energy, which matters with so much hydrogen.", "A label such as H1 counts that element's sites, in the structure's order.", "The formation energy is relative to ferromagnetic hcp Gd, fcc Ir and H₂ molecules.", "Our list of phases has no other structure of this formula, so none was compared.", "r²SCAN can choose the wrong magnetic order in a metal."], "caution": "Some of these results are doubtful; see the notes after them.", "values": {"formation_energy_eV_per_atom": -0.681, "energy_above_hull_meV_per_atom": 0, "cohesive_energy_eV_per_atom": 4.31, "band_gap_eV": 0.0, "states_at_fermi_level_per_eV_per_atom": 0.08, "unenhanced_sommerfeld_coefficient_mJ_per_K2_per_mol_of_atoms": 0.19, "density_g_per_cm3": 11.26, "volume_Å3_per_atom": 10.4, "magnetic_order": "ferromagnetic", "kind_of_order_is_decided_in_this_method": false, "net_moment_μB_per_formula_unit": 7.03, "formation_energy_with_spin_orbit_eV_per_atom": -0.677, "band_gap_with_spin_orbit_eV": 0.0, "states_at_fermi_level_with_spin_orbit_per_eV_per_atom": 0.08, "dimensions_of_bonding": 3, "is_polar": false, "nearest_neighbours_Å": {"Ir–H": 1.66, "Gd–H": 2.37}, "neighbours": {"Gd": "9 H at 2.37 to 2.45 Å and 7 Ir (2 at 3.07, 4 at 3.08 and 1 at 3.34 Å)", "Ir": "4 H (2 at 1.66 and 2 at 1.94 Å), 2 Ir at 3.01 Å and 7 Gd (2 at 3.07, 4 at 3.08 and 1 at 3.34 Å)", "H1": "2 Ir at 1.94 Å (179° apart) and 3 Gd (2 at 2.39 and 1 at 2.40 Å)", "H2": "1 Ir at 1.66 Å and 3 Gd (2 at 2.37 and 1 at 2.45 Å)"}, "shortest_distances_of_other_pairs_Å": {"Gd–Gd": 3.71}, "lowest_mixture_of_other_formulas": [{"formula": "GdIrH6", "space_group": "F-43m", "share_of_atoms": 0.533, "formation_energy_eV_per_atom": -0.565, "structure_is_from": "our own calculations"}, {"formula": "GdH3", "space_group": "P-3c1", "share_of_atoms": 0.267, "formation_energy_eV_per_atom": -0.674, "structure_is_from": "the Materials Project"}, {"formula": "GdIr2", "space_group": "Fd-3m", "share_of_atoms": 0.2, "formation_energy_eV_per_atom": -0.828}], "energy_above_that_mixture_meV_per_atom": -35}, "structure": {"cell": {"a": 3.872, "b": 11.449, "c": 4.69}, "sites": [["Gd", "4c", 0, 0.1258, 0.25], ["Ir", "4c", 0, 0.4178, 0.25], ["H", "4c", 0, 0.9166, 0.25], ["H", "8f", 0, 0.3142, 0.4985]], "relaxed_in": "r²SCAN", "before_relaxation": {"source": "a calculated one from the Open Quantum Materials Database", "space_group": "Cmcm", "cell": {"a": 3.867, "b": 11.326, "c": 4.68}, "sites": [["Gd", "4c", 0, 0.1275, 0.25], ["Ir", "4c", 0, 0.4177, 0.25], ["H", "4c", 0, 0.9161, 0.25], ["H", "8f", 0, 0.3124, 0.505]]}}, "notes_on_the_results": {"notes": ["Through its 9 H, Gd shares edges with 8 Gd and 5 Ir, and corners with 2 Gd and 2 Ir. Through its 4 H, Ir shares edges with 5 Gd, and corners with 2 Gd and 2 Ir (Ir–H–Ir 179°).", "The relaxed crystal is itself among the listed phases, one from OQMD.", "The magnetic order is undecided, since the lowest states are too close to rank with confidence."]}, "run_times": {"relaxation_and_ground_state": ["The learned potential PET-OMat, first guess at the structure, which DFT may not use (10 atoms): 16 s on 4 vCPUs (AMD EPYC).", "r²SCAN single point, 5 runs (10 atoms, spin-polarised): from 12 s (100 k-points) to 21 s (324 k-points, light settings) on 4 vCPUs (Intel Xeon), summing to 75 s.", "r²SCAN single point, 9 runs (spin-polarised): from 9 s (20 atoms, 160 k-points, light settings) to 22 s (20 atoms, 432 k-points) on 16 vCPUs (Intel Xeon), summing to 2.2 min.", "r²SCAN relaxation (10 atoms, 420 k-points, spin-polarised, 7 steps): 12 s on 16 vCPUs (Intel Xeon).", "r²SCAN single point with band energies (10 atoms, 864 k-points, bands at 318 k-points, spin-polarised): 20 s on 16 vCPUs (Intel Xeon).", "r²SCAN single point with density of states (10 atoms, 162 k-points, 1,296-point k-mesh for the density of states, spin-polarised): 13 s on 16 vCPUs (Intel Xeon).", "r²SCAN+SOC single point with density of states (10 atoms, 162 k-points, 1,296-point k-mesh for the density of states): 23 s on 16 vCPUs (Intel Xeon).", "Together these used 59 vCPU-minutes."]}}